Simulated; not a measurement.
{"series": "Responses to fields and strains: Fluorite oxides with 2 Ti on cation sites, in a cell of 32 formula units, as a (001) film at +3% strain", "what_changes": "the host", "about": "These values are gathered from the members' own records, and the series may have further members that aren't given here. A pair of members is compared in the methods that have both. The methods disagree on it if two put it in opposite orders, each by more than any stated margin, and it's otherwise too close to tell if one is within that margin. Signs are counted likewise. A percentage is null where the mean size is within the margin. Agreement between methods doesn't show that they're right.", "quantities": [{"quantity": "the polar phase's static permittivity normal to the film", "methods_and_checks": ["DFT, for one domain at 0 K, from structures that the learned potential PET-MAD proposed. Each functional has its own relaxations. Against measurements, the static permittivity of stress-free cells in r²SCAN+rVV10 had errors of −31 to +145% (8 values) in HfO2 and its alloys and −11 to +27% (6 values) in ZrO2 and its alloys."], "members": [{"member": "Hf0.5Zr0.5O2", "r²SCAN+rVV10": 31.0, "PBEsol": 32.5, "LDA": 28.4}, {"member": "HfO2", "note": "No value in r²SCAN+rVV10. It distorted past our own limits for counting it as that phase, or changed its variant."}, {"member": "ZrO2", "r²SCAN+rVV10": 34.4, "PBEsol": 36.0, "LDA": 31.1}], "agreement": {"margin": 0.3, "all methods": {"on_each_member's_sign": {"agree": 2, "disagree": 0}, "on_each_pair's_order": {"agree": 1, "disagree": 0}}, "PBEsol against r²SCAN+rVV10": {"on_each_member's_sign": {"agree": 2, "disagree": 0}, "on_each_pair's_order": {"agree": 1, "disagree": 0}, "mean_difference": 1.55, "mean_absolute_difference_as_percent_of_the_mean_size": 4.7, "mean_absolute_difference_in_changes_between_members_as_percent_of_their_mean_size": 2.9}, "LDA against r²SCAN+rVV10": {"on_each_member's_sign": {"agree": 2, "disagree": 0}, "on_each_pair's_order": {"agree": 1, "disagree": 0}, "mean_difference": -2.95, "mean_absolute_difference_as_percent_of_the_mean_size": 9.0, "mean_absolute_difference_in_changes_between_members_as_percent_of_their_mean_size": 20.6}}}, {"quantity": "the polar phase's e33, in C/m²", "methods_and_checks": ["DFT, for one domain at 0 K, from structures that the learned potential PET-MAD proposed. Each functional has its own relaxations. Signs are for an axis along the polarisation, as counted from the fluorite structure. This quantity wasn't checked against measurements in HfO2 or ZrO2."], "members": [{"member": "Hf0.5Zr0.5O2", "r²SCAN+rVV10": -2.72, "PBEsol": -2.66, "LDA": -2.48}, {"member": "HfO2", "note": "No value in r²SCAN+rVV10. It distorted past our own limits for counting it as that phase, or changed its variant."}, {"member": "ZrO2", "r²SCAN+rVV10": -2.59, "PBEsol": -2.59, "LDA": -2.54}], "agreement": {"margin": 0.015, "all methods": {"on_each_member's_sign": {"agree": 2, "disagree": 0}, "on_each_pair's_order": {"agree": 0, "disagree": 1}}, "PBEsol against r²SCAN+rVV10": {"on_each_member's_sign": {"agree": 2, "disagree": 0}, "on_each_pair's_order": {"agree": 1, "disagree": 0}, "mean_difference": 0.03, "mean_absolute_difference_as_percent_of_the_mean_size": 1.1, "mean_absolute_difference_in_changes_between_members_as_percent_of_their_mean_size": 46.2}, "LDA against r²SCAN+rVV10": {"on_each_member's_sign": {"agree": 2, "disagree": 0}, "on_each_pair's_order": {"agree": 0, "disagree": 1}, "mean_difference": 0.145, "mean_absolute_difference_as_percent_of_the_mean_size": 5.5, "mean_absolute_difference_in_changes_between_members_as_percent_of_their_mean_size": 146.2}}}, {"quantity": "the polar phase's d33 with its plane clamped, in pm/V", "methods_and_checks": ["DFT, for one domain at 0 K, from structures that the learned potential PET-MAD proposed. Each functional has its own relaxations. Signs are for an axis along the polarisation, as counted from the fluorite structure. This quantity wasn't checked against measurements in HfO2 or ZrO2."], "members": [{"member": "Hf0.5Zr0.5O2", "note": "Its own record lists a doubt. The polar phase's softest strain has a modulus of 19 GPa in r²SCAN+rVV10, 12 GPa in PBEsol and 50 GPa in LDA, so the constants d that involve it are uncertain.", "r²SCAN+rVV10": -9.48, "PBEsol": -11.24, "LDA": -7.48}, {"member": "HfO2", "note": "No value in r²SCAN+rVV10. It distorted past our own limits for counting it as that phase, or changed its variant."}, {"member": "ZrO2", "note": "Its own record lists a doubt. The polar phase's softest strain has a modulus of 15 GPa in r²SCAN+rVV10, 6 GPa in PBEsol and 47 GPa in LDA, so the constants d that involve it are uncertain.", "r²SCAN+rVV10": -11.01, "PBEsol": -20.75, "LDA": -7.91}], "agreement": {"margin": 0.05, "all methods": {"on_each_member's_sign": {"agree": 2, "disagree": 0}, "on_each_pair's_order": {"agree": 1, "disagree": 0}}, "PBEsol against r²SCAN+rVV10": {"on_each_member's_sign": {"agree": 2, "disagree": 0}, "on_each_pair's_order": {"agree": 1, "disagree": 0}, "mean_difference": -5.75, "mean_absolute_difference_as_percent_of_the_mean_size": 56.1, "mean_absolute_difference_in_changes_between_members_as_percent_of_their_mean_size": 521.6}, "LDA against r²SCAN+rVV10": {"on_each_member's_sign": {"agree": 2, "disagree": 0}, "on_each_pair's_order": {"agree": 1, "disagree": 0}, "mean_difference": 2.55, "mean_absolute_difference_as_percent_of_the_mean_size": 24.9, "mean_absolute_difference_in_changes_between_members_as_percent_of_their_mean_size": 71.9}}}, {"quantity": "the monoclinic phase's static permittivity normal to the film, with its long axis (when stress-free) in the film's plane and its twofold axis in the film's plane", "methods_and_checks": ["DFT, for one domain at 0 K, from structures that the learned potential PET-MAD proposed. Each functional has its own relaxations. Against measurements, the static permittivity of stress-free cells in r²SCAN+rVV10 had errors of −31 to +145% (8 values) in HfO2 and its alloys and −11 to +27% (6 values) in ZrO2 and its alloys."], "members": [{"member": "Hf0.5Zr0.5O2", "r²SCAN+rVV10": 22.8, "r²SCAN": 23.5, "PBEsol": 23.7, "LDA": 22.4}, {"member": "HfO2", "r²SCAN+rVV10": 21.4, "r²SCAN": 22.0, "PBEsol": 22.5, "LDA": 21.3}, {"member": "ZrO2", "r²SCAN+rVV10": 24.4, "r²SCAN": 25.1, "PBEsol": 25.0, "LDA": 23.4}], "agreement": {"margin": 0.2, "all methods": {"on_each_member's_sign": {"agree": 3, "disagree": 0}, "on_each_pair's_order": {"agree": 3, "disagree": 0}}, "r²SCAN against r²SCAN+rVV10": {"on_each_member's_sign": {"agree": 3, "disagree": 0}, "on_each_pair's_order": {"agree": 3, "disagree": 0}, "mean_difference": 0.667, "mean_absolute_difference_as_percent_of_the_mean_size": 2.9, "mean_absolute_difference_in_changes_between_members_as_percent_of_their_mean_size": 3.3}, "PBEsol against r²SCAN+rVV10": {"on_each_member's_sign": {"agree": 3, "disagree": 0}, "on_each_pair's_order": {"agree": 3, "disagree": 0}, "mean_difference": 0.867, "mean_absolute_difference_as_percent_of_the_mean_size": 3.8, "mean_absolute_difference_in_changes_between_members_as_percent_of_their_mean_size": 16.7}, "LDA against r²SCAN+rVV10": {"on_each_member's_sign": {"agree": 3, "disagree": 0}, "on_each_pair's_order": {"agree": 3, "disagree": 0}, "mean_difference": -0.5, "mean_absolute_difference_as_percent_of_the_mean_size": 2.2, "mean_absolute_difference_in_changes_between_members_as_percent_of_their_mean_size": 30.0}}}]}